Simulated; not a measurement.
{"formula": "K2NaPuO5", "space_group": "Immm", "property": "magnetic ordering temperature, exchange couplings and magnons", "method": {"name": "r²SCAN+U (U = 1 eV on Pu) fit to collinear orders' energies, with a classical Monte Carlo", "program": "The DFT code and UppASD 6.0.2", "known_error": "Our tests had too few crystals with such spins to give its error."}, "notes": ["The couplings are from the energies of collinear orders, with the relaxed crystal held. 16 runs were made, in cells of up to 36 atoms. The k-meshes have 24 to 36 points.", "The Curie–Weiss temperature is much rougher than an ordering temperature, and can have the wrong sign where couplings compete.", "With the same couplings, quantum spins S would have mean-field and Curie–Weiss temperatures (S + 1)/S times as large as these classical ones.", "With a U the couplings and magnons may still be too strong. Classical spins order too low, which can hide that in the temperature.", "The remaining notes are on the crystal's structure and ground state.", "With spin–orbit coupling a gap in r²SCAN+U is usually too narrow, so it needn't be nearer the real one than the gap without.", "r²SCAN+U can choose the wrong magnetic order, or give one to a crystal that really has none."], "caution": "Some of these results are doubtful; see the notes after them.", "values": {"neel_temperature_K": null}, "structure": {"cell": {"a": 4.261, "b": 5.858, "c": 12.446}, "sites": [["K", "4i", 0, 0, 0.2797], ["Na", "2b", 0, 0.5, 0.5], ["Pu", "2d", 0.5, 0, 0.5], ["O", "2c", 0.5, 0.5, 0], ["O", "8l", 0, 0.2693, 0.1105]], "relaxed_in": "r²SCAN+U (U = 1 eV on Pu)", "starting_structure": "a calculated one from the Alexandria database"}, "ground_state": {"method": "r²SCAN+U", "program": "dft", "energy_above_hull_meV_per_atom": 80, "magnetic_order": "antiferromagnetic"}, "notes_on_the_results": {"notes": ["Because of the f moments of Pu, none of the figures below is given as a value.", "They are fitted to E = −Σ J e·e over pairs of unit vectors, so a positive J favours parallel spins. There are 5 couplings, out to 8.5 Å, which take in those of longer bonds. Of the couplings, 1 is too small to tell from none, and taken as none. The fit misses the energies by 0.01 meV per spin, where those energies span 11 meV per spin. The spins are Pu 1.0 μB, by the orders' net moments. Spin–orbit coupling is left out, and the functional describes the f moments of Pu badly, so what follows may be far from the truth.", "The chief couplings in meV, each with the first atom's number of such neighbours and how their spins lie: Pu–Pu −5.26 (2 at 4.26 Å, opposed), −0.07 (2 at 5.86 Å, opposed), 0.00 (8 at 7.20 Å, half opposed), +0.01 (2 at 8.52 Å, parallel).", "All of one atom's couplings add up to: Pu +10.7 meV. In such a sum each counts as positive where it favours this order. In the model, parallel spins lie 11 meV per spin above this order, with the structure held.", "In the model this order is stable against every small turn, so no spiral, canting or other order lies lower.", "In a classical Monte Carlo (UppASD) it orders at 5.2 K, against 41 K in mean field. Its couplings of over a twentieth of the strongest join the spins only into chains. The Monte Carlo's figure then rests on what little holds the order together, and on the shape of the sample that was simulated, so it isn't given as a value. Whether and where the real crystal orders would also depend on quantum fluctuations and on the anisotropy, which is left out. The Curie–Weiss temperature is −41 K for these classical spins.", "Magnons, by UppASD's linear spin-wave theory without anisotropy: their band is 21 meV wide, and long waves travel at 14 km/s in the fastest direction. The long waves' speed in the slowest direction couldn't be settled.", "The remaining notes are on the crystal's structure and ground state.", "The ground state's moments on plutonium are the spins alone, without the orbital moments that spin–orbit coupling brings. The real moments on plutonium, and their order, may be quite different, or they may vanish."]}, "run_times": {"this_property": ["r²SCAN+U single point, 8 runs (18 atoms, spin-polarised): from 47 s (36 k-points) to 2.8 min (32 k-points) on 4 vCPUs (Intel Xeon), summing to 13 min.", "r²SCAN+U single point, 8 runs (36 atoms, spin-polarised): from 18 s (25 k-points) to 78 s (24 k-points) on 16 vCPUs, summing to 6.6 min.", "UppASD, classical Heisenberg Monte Carlo temperature scan with the model's ground state and spin waves (2 spins and 14 couplings per cell, supercells of some thousands of spins): 14 s on 16 vCPUs (AMD EPYC).", "Together these used 2.7 vCPU-hours."]}}